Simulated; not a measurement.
{"formula": "SeO2", "space_group": "Pmc2_1", "property": "band gap", "method": {"name": "HSE06, without phonons or spin–orbit coupling, but for the values that name the coupling", "program": "dft"}, "notes": ["HSE06's band edges were sought on its k-mesh, at points where the ground state's bands lie at or near their edges, and where its own levels pointed to a narrower gap. So a place that symmetry doesn't fix is usually taken from those bands, and is only rough.", "Coordinates of k are in the reciprocal axes of the conventional cell."], "caution": "The crystal's structure or ground state is in some doubt; see the notes after the results.", "structure": {"cell": {"a": 5.081, "b": 4.497, "c": 14.603}, "sites": [["Se", "2a", 0, 0.0251, 0], ["Se", "2a", 0, 0.4576, 0.2522], ["Se", "2b", 0.5, 0.1651, 0.6892], ["Se", "2b", 0.5, 0.4122, 0.9418], ["O", "2a", 0, 0.1024, 0.2322], ["O", "2a", 0, 0.3265, 0.474], ["O", "2b", 0.5, 0.0255, 0.5863], ["O", "2b", 0.5, 0.4429, 0.3397], ["O", "4c", 0.2489, 0.4408, 0.669], ["O", "4c", 0.2501, 0.1365, 0.9195]], "relaxed_in": "r²SCAN+rVV10", "starting_structure": "a calculated one from the Materials Project"}, "values": {"band_gap_eV": 5.12, "gap_type": "indirect", "valence_top_at": "near k = (0.5, 0.14, 0)", "conduction_bottom_at": "near k = (0, 0.05, 0)", "least_direct_gap_eV": 5.28, "least_direct_gap_at": "near k = (0, 0.05, 0)", "band_gap_with_spin_orbit_eV": 5.1}, "ground_state": {"method": "r²SCAN+rVV10", "program": "dft", "energy_above_hull_meV_per_atom": 5, "band_gap_eV": 4.07, "magnetic_order": "none"}, "notes_on_the_results": {"notes": ["The gap with spin–orbit coupling is HSE06's, less the 0.02 eV that the coupling takes from the gap in r²SCAN on this structure.", "The remaining notes are on the crystal's structure and ground state.", "The crystal lies 5 meV per atom above another structure of this formula, a measured one (COD 9008418) in space group P4_2/mbc."], "on_the_method": {"known_error": "In our tests on crystals other than halides to which it gave 4 to 6 eV, HSE06 missed 14 measured band gaps by 0.4 eV on average, nearly always too narrow, and 28 edges of absorption by as much, either way."}}, "run_times": {"this_property": ["HSE06 single point with band energies (24 atoms, 18 k-points, bands at 6 k-points): 2.0 min on 16 vCPUs (AMD EPYC).", "r²SCAN single point (24 atoms, 32 k-points): 10 s on 4 vCPUs (AMD EPYC).", "r²SCAN single point (24 atoms, 120 k-points): 11 s on 16 vCPUs (AMD EPYC).", "r²SCAN single point with band energies (24 atoms, 32 k-points, bands at 59 k-points): 15 s on 16 vCPUs (AMD EPYC).", "r²SCAN single point with band energies, 2 runs (24 atoms, 32 k-points): 19 s (bands at 11 k-points) and 20 s (bands at 7 k-points) on 4 vCPUs (AMD EPYC).", "r²SCAN+SOC single point with band energies (24 atoms, 32 k-points, with a search for the band edges): 11 min on 16 vCPUs (AMD EPYC).", "Together these used 3.7 vCPU-hours.", "Of these, the runs added for a study of the band edges with spin–orbit coupling used 3.2 vCPU-hours."]}}